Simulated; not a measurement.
{"formula": "K2Co3O6", "space_group": "C2", "property": "magnetocrystalline anisotropy and orbital moments", "method": {"name": "r²SCAN with spin–orbit coupling, by second variation with a local stand-in for r²SCAN's exchange–correlation kernel in the spins' response", "program": "dft", "known_error": "Our tests hardly cover such a crystal, and so don't give its error."}, "notes": ["These values belong to the calculated collinear order, which may well not be the real one, and another order would have others.", "Orbital moments are means over a site's atoms, within atomic spheres, in second variation, and positive where parallel to the atom's spin.", "The finest k-mesh has 512 points, with 145 empty bands and a smearing of 0.05 eV.", "The remaining notes are on the crystal's structure and ground state.", "The crystal's structure is within 0.1 Å of space group C2/m.", "In our tests on oxides, the gap in r²SCAN with a U missed measured ones by 0.5 eV on average, and was about as often too wide as too narrow.", "r²SCAN+U can choose the wrong magnetic order, or give one to a crystal that really has none.", "With a U, an order of the d orbitals can distort a crystal far more than it really does."], "caution": "Some of these results are doubtful; see the notes after them.", "structure": {"cell": {"a": 4.962, "b": 8.594, "c": 6.251, "beta": 105.01}, "sites": [["K", "2a", 0, 0, 0], ["K", "2a", 0, 0.3321, 0], ["Co", "2b", 0, 0.1691, 0.5], ["Co", "2b", 0, 0.5031, 0.5], ["Co", "2b", 0, 0.8354, 0.5], ["O", "4c", 0.217, 0.3376, 0.6589], ["O", "4c", 0.2166, 0.6673, 0.66], ["O", "4c", 0.223, 0.0026, 0.6595]], "relaxed_in": "r²SCAN+U (U = 2.3 eV on Co)", "starting_structure": "a calculated one, made by putting other elements into a structure from the Materials Project or the Crystallography Open Database and relaxing it with the learned potential PET-OMat"}, "values": {"anisotropy_constant_MJ_per_m3": 0.36, "anisotropy_energy_meV_per_magnetic_atom": 0.29, "easy_axis": "[0.37 0.05 1]", "hard_axis": "[0.36 1 −0.11]", "direction_is_clear_of_the_known_error": null, "orbital_moments_μB": {"spins along [0.37 0.05 1]": {"Co2": 0.011}, "spins along [1 −0.13 −0.02]": {"Co2": 0.05}}}, "ground_state": {"method": "r²SCAN+U", "program": "dft", "energy_above_hull_meV_per_atom": 25, "magnetic_order": "antiferromagnetic"}, "notes_on_the_results": {"notes": ["In the calculated order, spins are opposed in 2/3 of the Co2–Co2 pairs at 4.96 Å and in all at 6.25 Å. An element's sites are numbered as they come in the structure. The real crystal's pattern can be another.", "These values may be far off, even in sign, since it is an insulator whose Co has 3 of one spin's d orbitals, and 2 of the other's, over 80% full.", "Spin–orbit coupling is added to the collinear state by second variation. In r²SCAN the spin moments within atomic spheres are Co2 ±0.61 μB. This calculation leaves out the U, so its moments and gap differ from the ground state's. Without spin–orbit coupling, and on a rough k-mesh, the gap is about 0.3 eV.", "The easiest direction comes out as [0.37 0.05 1]. Spins along [1 −0.13 −0.02] cost 0.291 meV per magnetic atom more, and along [0.36 1 −0.11], the hardest, 0.301. The barrier between the first two is K = 0.362 MJ/m³. In our tests on insulators semilocal functionals have missed by as much as this K, so which direction is easiest is in some doubt.", "In meV per magnetic atom, the energy along [1 −0.13 −0.02] less that along [0.37 0.05 1] is made of +0.290 from spin–orbit coupling in second variation and +0.001 from the dipolar fields of every atom's moment, an anion's too (without a sample's shape). Half the change in each element's spin–orbit energy is K −0.002, Co +0.268, O +0.016. That splits what two elements cause together equally between them, and would add up to the first part if second order were exact.", "The DFT code's own check of how the spins respond is poor here, so second variation may be far off a self-consistent result.", "The anisotropy is for 0 K, and includes the dipolar energy. We haven't tested the orbital moments against measurements. The anisotropy belongs to the distorted crystal, and can be quite different in space group C2/m, with which the relaxation began.", "The remaining notes are on the crystal's structure and ground state.", "The crystal's relaxation began in space group C2/m with 11 atoms in the primitive cell, and didn't keep that symmetry.", "Another structure of this formula, one from our own calculations in space group C2/m too but with its atoms arranged differently, lies 10 meV per atom below the crystal."]}, "run_times": {"this_property": ["r²SCAN single point with force-theorem magnetic anisotropy, stopped by an error, 5 runs (22 atoms, spin-polarised): from 2.5 min (45 k-points) to 13 min (64 k-points, 512-point k-mesh for the non-self-consistent bands) on 16 vCPUs (Intel Xeon), summing to 29 min.", "r²SCAN single point with force-theorem magnetic anisotropy, stopped by an error (22 atoms, 64 k-points, 512-point k-mesh for the non-self-consistent bands, spin-polarised): 8.3 min on 32 vCPUs (Intel Xeon).", "r²SCAN single point with force-theorem magnetic anisotropy, 6 runs (22 atoms, spin-polarised): from 2.3 min (45 k-points) to 24 min (64 k-points, 512-point k-mesh for the non-self-consistent bands) on 16 vCPUs (Intel Xeon), summing to 50 min.", "pymatgen, Ewald sums of magnetic dipoles: 1 s on 4 vCPUs (AMD EPYC).", "Together these used 25 vCPU-hours."]}}